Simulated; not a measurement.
{"formula": "AgAuTe4", "space_group": "P2/c", "property": "formation and cohesive energy", "units": {"formation energy": "eV per atom", "cohesive energy": "eV per atom"}, "notes": ["The measured volume is a single paper's, mostly at room temperature, and other papers' can differ from it by 1 or 2%.", "These energies are for 0 K, without zero-point motion, and without spin–orbit coupling unless their method names it.", "The starting structure is a measured one from the Crystallography Open Database, with 12 atoms in the primitive cell.", "A method without structure_from relaxed the crystal itself. Its time sums all of its runs on this crystal, with any search of magnetic orders. A method with structure_from starts from that ground state, whose runs its time leaves out, and so does one with relaxed_again_from, which then relaxes the crystal by its own method. Runs on elements and free atoms, which many crystals share, are mostly left out too. Machines differ, so like runs' times can differ severalfold. K-points are counted before symmetry."], "calculated": {"the local density approximation": [{"method": "LDA", "program": "our DFT code", "notes": ["Its PAW files were made for PBE, and in tests two programs' LDA formation energies typically differed by 0.01 eV per atom, and by 0.02 in oxides."], "values": {"formation energy": -0.066}, "volume_above_measured_percent": -6.8, "vCPU_hours": 0.52, "longest_run": "Our DFT code, LDA relaxation (12 atoms, 120 k-points, 9 steps): 45 s on 16 vCPUs (Intel Xeon)"}], "GGAs": [{"method": "AM05", "program": "VASP 6.6.1", "values": {"formation energy": -0.066}, "volume_above_measured_percent": -1.7}, {"method": "BLYP", "program": "our DFT code", "values": {"formation energy": -0.084}, "volume_above_measured_percent": 23.3, "vCPU_hours": 0.29, "longest_run": "Our DFT code, BLYP relaxation (12 atoms, 112 k-points, 10 steps): 18 s on 16 vCPUs (AMD EPYC)"}, {"method": "PBE", "program": "our DFT code", "values": {"formation energy": -0.075}, "volume_above_measured_percent": 6.1, "vCPU_hours": 0.23, "longest_run": "Our DFT code, PBE single point (12 atoms, 100 k-points, spin-polarised, light settings): 14 s on 4 vCPUs (AMD EPYC)"}, {"method": "PBEsol", "program": "our DFT code", "values": {"formation energy": -0.066}, "volume_above_measured_percent": -3.4, "vCPU_hours": 0.33, "longest_run": "Our DFT code, PBEsol single point with band energies (12 atoms, 144 k-points, bands at 216 k-points): 26 s on 16 vCPUs (Intel Xeon)"}, {"method": "revPBE", "program": "our DFT code", "values": {"formation energy": -0.08}, "volume_above_measured_percent": 12.3, "vCPU_hours": 0.27, "longest_run": "Our DFT code, revPBE relaxation (12 atoms, 112 k-points, 8 steps): 21 s on 16 vCPUs (Intel Xeon)"}, {"method": "RPBE", "program": "our DFT code", "values": {"formation energy": -0.067}, "volume_above_measured_percent": 15.5, "vCPU_hours": 0.57, "longest_run": "Our DFT code, RPBE single point (12 atoms, 250 k-points): 27 s on 16 vCPUs (Intel Xeon)"}], "GGAs with dispersion forces": [{"method": "BEEF-vdW", "program": "VASP 6.6.1", "values": {"formation energy": -0.062}, "volume_above_measured_percent": 11.4}, {"method": "optB86b-vdW", "program": "VASP 6.6.1", "values": {"formation energy": -0.052}, "volume_above_measured_percent": 0.5}, {"method": "optB88-vdW", "program": "VASP 6.6.1", "values": {"formation energy": -0.059}, "volume_above_measured_percent": 4.3}, {"method": "PBE+D3", "program": "our DFT code", "values": {"formation energy": -0.052}, "volume_above_measured_percent": -2.8, "vCPU_hours": 0.36, "longest_run": "Our DFT code, PBE+D3 single point with band energies (12 atoms, 144 k-points, bands at 218 k-points): 38 s on 16 vCPUs (Intel Xeon)"}, {"method": "rev-vdW-DF2", "program": "VASP 6.6.1", "values": {"formation energy": -0.058}, "volume_above_measured_percent": 1.0}, {"method": "revPBE+D3", "program": "our DFT code", "values": {"formation energy": -0.038}, "volume_above_measured_percent": -6.5, "vCPU_hours": 0.44, "longest_run": "Our DFT code, revPBE+D3 relaxation (12 atoms, 112 k-points, 9 steps): 48 s on 16 vCPUs (Intel Xeon)"}, {"method": "rVV10", "program": "VASP 6.6.1", "values": {"formation energy": -0.048}, "volume_above_measured_percent": 7.7}, {"method": "vdW-DF-cx", "program": "VASP 6.6.1", "values": {"formation energy": -0.049}, "volume_above_measured_percent": -2.5}, {"method": "vdW-DF2", "program": "VASP 6.6.1", "values": {"formation energy": -0.075}, "volume_above_measured_percent": 21.7}, {"method": "vdW-DF3-opt2", "program": "VASP 6.6.1", "values": {"formation energy": -0.058}, "volume_above_measured_percent": 0.1}], "meta-GGAs": [{"method": "LAK", "program": "VASP 6.6.1", "values": {"formation energy": -0.104}, "volume_above_measured_percent": 18.6}, {"method": "MS2", "program": "VASP 6.6.1", "values": {"formation energy": -0.074}, "volume_above_measured_percent": -1.9}, {"method": "OFR2", "program": "VASP 6.6.1", "notes": ["In our tests this functional took one or more elements, which it isn't run on, to energies that seem too low by over 0.1 eV per atom. A compound could do the same."], "values": {"formation energy": -0.083}, "volume_above_measured_percent": 0.1}, {"method": "revTPSS", "program": "VASP 6.6.1", "notes": ["In our tests this functional took one or more elements, which it isn't run on, to energies that seem too low by over 0.1 eV per atom. A compound could do the same."], "values": {"formation energy": -0.02}, "volume_above_measured_percent": -0.2}, {"method": "r²SCAN", "program": "our DFT code", "values": {"formation energy": -0.089, "cohesive energy": 2.65}, "volume_above_measured_percent": 6.1, "vCPU_hours": 0.72, "longest_run": "Our DFT code, r²SCAN single point (12 atoms, 100 k-points, spin-polarised, light settings): 29 s on 16 vCPUs (Intel Xeon)"}, {"method": "r²SCAN", "program": "VASP 6.6.1", "values": {"formation energy": -0.092, "cohesive energy": 2.64}, "volume_above_measured_percent": 5.9}, {"method": "r²SCAN+D3", "program": "our DFT code", "values": {"formation energy": -0.077}, "volume_above_measured_percent": 2.1, "vCPU_hours": 0.47, "longest_run": "Our DFT code, r²SCAN+D3 single point (12 atoms, 270 k-points): 25 s on 16 vCPUs (Intel Xeon)"}, {"method": "r²SCAN+D4", "program": "our DFT code", "values": {"formation energy": -0.084}, "volume_above_measured_percent": 3.3, "vCPU_hours": 0.78, "longest_run": "Our DFT code, r²SCAN+D4 single point with band energies (12 atoms, 144 k-points, bands at 213 k-points): 61 s on 16 vCPUs (Intel Xeon)"}, {"method": "r²SCAN+rVV10", "program": "our DFT code", "values": {"formation energy": -0.077, "cohesive energy": 2.91}, "volume_above_measured_percent": 2.2, "vCPU_hours": 0.92, "longest_run": "Our DFT code, r²SCAN+rVV10 relaxation (12 atoms, 112 k-points, 7 steps): 37 s on 16 vCPUs (Intel Xeon)"}, {"method": "r²SCAN-L", "program": "VASP 6.6.1", "notes": ["In our tests this functional took one or more elements, which it isn't run on, to energies that seem too low by over 0.1 eV per atom. A compound could do the same."], "values": {"formation energy": -0.075}, "volume_above_measured_percent": 7.6}, {"method": "SCAN", "program": "VASP 6.6.1", "values": {"formation energy": -0.123}, "volume_above_measured_percent": 2.2}, {"method": "r²SCAN+rVV10, corrected for spin–orbit coupling", "program": "our DFT code", "structure_from": "r²SCAN+rVV10", "spin_orbit_shift_from": {"formation energy": "r²SCAN+rVV10+SOC in our DFT code"}, "values": {"formation energy": -0.075}, "vCPU_hours": 2.2, "longest_run": "Our DFT code, r²SCAN+rVV10+SOC single point with density of states (12 atoms, 60 k-points, 480-point k-mesh for the density of states): 7.8 min on 16 vCPUs (AMD EPYC)"}, {"method": "r²SCAN, corrected for spin–orbit coupling", "program": "our DFT code", "structure_from": "r²SCAN", "spin_orbit_shift_from": {"formation energy": "r²SCAN+SOC in our DFT code"}, "values": {"formation energy": -0.088}, "vCPU_hours": 1.3, "longest_run": "Our DFT code, r²SCAN+SOC single point with density of states (12 atoms, 60 k-points, 480-point k-mesh for the density of states): 4.5 min on 16 vCPUs (AMD EPYC)"}], "hybrid functionals": [{"method": "B3LYP", "program": "our DFT code", "values": {"formation energy": -0.094}, "volume_above_measured_percent": 20.0, "vCPU_hours": 11, "longest_run": "Our DFT code, B3LYP single point (12 atoms, 48 k-points, spin-polarised): 13 min on 16 vCPUs (Intel Xeon)"}, {"method": "HSE06", "program": "our DFT code", "values": {"formation energy": -0.108}, "volume_above_measured_percent": 6.2, "vCPU_hours": 9.7, "longest_run": "Our DFT code, HSE06 single point (12 atoms, 48 k-points, spin-polarised): 8.8 min on 16 vCPUs (AMD EPYC)"}, {"method": "HSE06+D3", "program": "our DFT code", "values": {"formation energy": -0.074}, "volume_above_measured_percent": -4.1, "vCPU_hours": 4.8, "longest_run": "Our DFT code, HSE06+D3 single point (12 atoms, 48 k-points, spin-polarised): 4.2 min on 16 vCPUs (AMD EPYC)"}, {"method": "HSEsol", "program": "our DFT code", "values": {"formation energy": -0.102}, "volume_above_measured_percent": 0.1, "vCPU_hours": 11, "longest_run": "Our DFT code, HSEsol relaxation (12 atoms, 48 k-points, 6 steps): 12 min on 16 vCPUs (AMD EPYC)"}, {"method": "PBE0", "program": "our DFT code", "values": {"formation energy": -0.111}, "volume_above_measured_percent": 6.8, "vCPU_hours": 7.0, "longest_run": "Our DFT code, PBE0 single point (12 atoms, 48 k-points, spin-polarised): 8.5 min on 16 vCPUs (Intel Xeon)"}, {"method": "r²SCAN0", "program": "our DFT code", "values": {"formation energy": -0.124}, "volume_above_measured_percent": 6.9, "vCPU_hours": 11, "longest_run": "Our DFT code, r²SCAN0 single point (12 atoms, 48 k-points, spin-polarised): 21 min on 16 vCPUs (Intel Xeon)"}, {"method": "r²SCANh", "program": "our DFT code", "values": {"formation energy": -0.103}, "volume_above_measured_percent": 6.4, "vCPU_hours": 6.5, "longest_run": "Our DFT code, r²SCANh single point (12 atoms, 48 k-points, spin-polarised): 7.5 min on 16 vCPUs (Intel Xeon)"}, {"method": "HSE06, corrected for spin–orbit coupling", "program": "our DFT code", "structure_from": "HSE06", "spin_orbit_shift_from": {"formation energy": "r²SCAN+SOC in our DFT code"}, "values": {"formation energy": -0.106}, "vCPU_hours": 9.2, "longest_run": "Our DFT code, HSE06+SOC single point with band energies (12 atoms, 30 k-points, bands at 20 k-points): 11 min on 16 vCPUs (Intel Xeon)"}]}}